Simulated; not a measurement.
{"formula": "La2Pt5Zn5", "space_group": "Pmmm", "property": "relaxed structure and formation energy", "method": {"name": "r²SCAN", "program": "our DFT code", "known_error": "On alloys and other crystals with few anions or none in our tests, it missed measured formation enthalpies by 0.05 eV per atom and volumes by 1.5% on average. Its competing phases and elements may have used any of our builds. Put on one zero, their energies agreed within 0.13 meV per atom in nine of ten, but about one magnetic run in fifty ended in another state."}, "notes": ["A learned potential took the relaxation's first steps, and DFT finished it. No distortion of lower symmetry was looked for, except any that an order of spins or orbitals brings, so the crystal may be unstable against one.", "The values with spin–orbit coupling rest on a further run, with no atom moved. All the others leave it out. In our tests on six compounds, our DFT code and VASP differed by 0.01 eV per atom on average in the coupling's effect on the formation energy.", "The hull is built from a list of measured and predicted phases of these elements, in the same method. Most of those were relaxed by a learned potential and then loosely by DFT, which in a few left the potential's cell as it was.", "In our tests the cohesive energies of 22 transition metals missed by 0.4 eV per atom on average, and a compound carries its elements' errors in proportion.", "The states at the Fermi level are averaged over about 0.1 eV.", "A label such as La1 counts that element's sites, in the structure's order.", "The formation energy is relative to double hcp La, fcc Pt and hcp Zn.", "Our list of phases has no other structure of this formula, so none was compared."], "values": {"formation_energy_eV_per_atom": -0.817, "energy_above_hull_meV_per_atom": 49, "cohesive_energy_eV_per_atom": 4.45, "band_gap_eV": 0.0, "states_at_fermi_level_per_eV_per_atom": 0.42, "unenhanced_sommerfeld_coefficient_mJ_per_K2_per_mol_of_atoms": 0.99, "density_g_per_cm3": 12.04, "volume_Å3_per_atom": 18.16, "magnetic_order": "none", "formation_energy_with_spin_orbit_eV_per_atom": -0.794, "band_gap_with_spin_orbit_eV": 0.0, "states_at_fermi_level_with_spin_orbit_per_eV_per_atom": 0.42, "dimensions_of_bonding": 3, "is_polar": false, "nearest_neighbours_Å": {"Pt–Zn": 2.6, "La–Pt": 3.03}, "neighbours": {"La1": "6 Pt (2 at 3.03 and 4 at 3.12 Å) and 12 Zn (4 at 3.43 and 8 at 3.47 Å)", "La2": "10 Pt (2 at 3.16, 4 at 3.19 and 4 at 3.43 Å) and 8 Zn at 3.47 Å", "Pt1": "4 Zn at 2.72 Å, 4 Pt at 2.75 Å and 4 La at 3.43 Å [distorted icosahedron]", "Pt2": "4 Zn at 2.60 Å, 4 Pt (2 at 2.75 and 2 at 3.04 Å) and 3 La (1 at 3.03 and 2 at 3.19 Å)", "Pt3": "6 Zn (4 at 2.65 and 2 at 2.67 Å), 3 Pt (2 at 3.04 and 1 at 3.20 Å) and 3 La (2 at 3.12 and 1 at 3.16 Å)", "Zn1": "4 Pt at 2.67 Å, 4 Zn at 2.74 Å and 4 La at 3.43 Å [icosahedron]", "Zn2": "5 Pt (2 at 2.60, 2 at 2.65 and 1 at 2.72 Å), 3 Zn (1 at 2.66, 1 at 2.70 and 1 at 2.74 Å) and 4 La at 3.47 Å [icosahedron]"}, "lowest_mixture_of_other_formulas": [{"formula": "LaPt3Zn2", "space_group": "P6/mmm", "share_of_atoms": 0.5, "formation_energy_eV_per_atom": -0.927, "structure_is_by_analogy": true}, {"formula": "LaPt2Zn4", "space_group": "P4_2/mnm", "share_of_atoms": 0.292, "formation_energy_eV_per_atom": -0.74, "structure_is_from": "Alexandria"}, {"formula": "LaPt2Zn2", "space_group": "I4/mmm", "share_of_atoms": 0.208, "formation_energy_eV_per_atom": -0.898, "structure_is_from": "OQMD"}], "energy_above_that_mixture_meV_per_atom": 49}, "structure": {"cell": {"a": 4.275, "b": 5.36, "c": 9.511}, "sites": [["La", "1a", 0, 0, 0], ["La", "1g", 0, 0.5, 0.5], ["Pt", "1d", 0.5, 0, 0.5], ["Pt", "2q", 0, 0, 0.3183], ["Pt", "2r", 0, 0.5, 0.168], ["Zn", "1f", 0.5, 0.5, 0], ["Zn", "4v", 0.5, 0.2479, 0.2507]], "relaxed_in": "r²SCAN", "before_relaxation": {"source": "a calculated one from the Alexandria database", "space_group": "Pmmm", "cell": {"a": 4.33, "b": 5.39, "c": 9.554}, "sites": [["La", "1a", 0, 0, 0], ["La", "1g", 0, 0.5, 0.5], ["Pt", "1d", 0.5, 0, 0.5], ["Pt", "2q", 0, 0, 0.3214], ["Pt", "2r", 0, 0.5, 0.1675], ["Zn", "1f", 0.5, 0.5, 0], ["Zn", "4v", 0.5, 0.2487, 0.2507]]}}, "notes_on_the_results": {"notes": ["The relaxed crystal is itself among the listed phases, one from Alexandria.", "No lower state came from starting with parallel spins."]}, "run_times": {"relaxation_and_ground_state": ["The learned potential PET-MAD, first guess at the structure, which DFT may not use (12 atoms): 10 s on 4 vCPUs (AMD EPYC).", "Our DFT code, r²SCAN single point, 4 runs (12 atoms): from 11 s (150 k-points, light settings) to 24 s (150 k-points, spin-polarised, light settings) on 4 vCPUs (AMD EPYC), summing to 75 s.", "Our DFT code, r²SCAN single point (12 atoms, 432 k-points): 10 s on 16 vCPUs (AMD EPYC).", "Our DFT code, r²SCAN relaxation, 2 runs (12 atoms, 5 steps): 11 s (180 k-points) and 22 s (432 k-points) on 16 vCPUs (AMD EPYC).", "Our DFT code, r²SCAN single point with band energies (12 atoms, 210 k-points, bands at 195 k-points): 12 s on 16 vCPUs (AMD EPYC).", "Our DFT code, r²SCAN single point with density of states (12 atoms, 108 k-points, 864-point k-mesh for the density of states): 10 s on 16 vCPUs (AMD EPYC).", "Our DFT code, r²SCAN+SOC single point with density of states (12 atoms, 108 k-points, 864-point k-mesh for the density of states): 60 s on 16 vCPUs (AMD EPYC).", "Together these used 39 vCPU-minutes."]}}